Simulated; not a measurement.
{"formula": "Al7BN8", "space_group": "Cm", "property": "a dopant's or impurity's charge states, levels and formation energy", "of": {"defect": "V on Al's site", "site": ["Al", "4b", 0.3422, 0.2447, 0.1726]}, "series": ["Guests on Al's site in Al7BN8 (Cm)", "V on Al's site in different crystals"], "results": {"r²SCAN": {"method": {"name": "r²SCAN supercell at one k-point, searched from several starting structures in PBEsol, corrected for its size, and set against HSE06's band edges, with the energies of the states that are stable or nearly so from a larger supercell of 240 atoms", "program": "VASP 6.6.1 for the supercells and the alignment of the band edges, and our DFT code for the host's permittivities, gap in HSE06 and competing phases, with our own scripts for the search, the relaxations and the size correction", "known_error": "As it's run here, against 45 measured levels of 3d metals on a site (19 in Si or Ge), this method was 0.21 eV off on average, or 17% of the gap (101% at worst), and mostly too high, where guessing mid-gap is 24% off. Any that it didn't find in the gap (8) count as at its edge. That missed our pass mark, since it often mistook the change from one guest to another. As it's run here, 30 levels of 3d metals were 0.19 eV from measured ones on average, or 22% of their mean depth, and mostly too high. Any that it didn't find in the gap (1) count as at its edge. The tests of the method as it's run here weren't blind: the calculation, and our rules for which values count, were refined after results on those cases had been seen, though nothing was fitted to them. With earlier builds and no larger supercell, a blind test passed our mark on 28 levels of Ti to Cu, nearly all in tetrahedral semiconductors, whose depths were 0.18 eV from measured ones on average (21% of the mean depth), though both in gaps of over 3.5 eV were 0.8 eV too high. Formation energies were checked only for 8 interstitial 3d metals in Si, and were 0.43 eV (16%) from measured ones on average, and mostly too low.", "formation_energies": "They are VASP's, all lowered by 0.15 eV, which is our DFT code's difference from it on single points at a charge of +1, each with its own elements. That is because VASP's PAW files here are lighter."}, "values": {"host_band_gap_in_HSE06_eV": 5.08, "stable_charges": [2, 1, 0, -1, -2], "transition_levels": [{"charges": "+2/+1", "above_valence_band_eV": 2.28, "below_conduction_band_eV": 2.8}, {"charges": "+1/0", "above_valence_band_eV": 2.59, "below_conduction_band_eV": 2.49}, {"charges": "0/-1", "above_valence_band_eV": 4.21, "below_conduction_band_eV": 0.88}, {"charges": "-1/-2", "above_valence_band_eV": 4.82, "below_conduction_band_eV": 0.26}], "formation_energy_with_fermi_level_at_valence_band_top_eV": {"+2": -3.56, "+1": -1.28, "0": 1.31, "-1": 5.52, "-2": 10.34, "-3": 15.7, "-4": 21.07}, "formation_energy_with_fermi_level_in_mid_gap_eV": 1.26, "growth_for_these_energies": {"favours_the_defect": "most", "chemical_potentials_from_elements_at_0_K_eV": {"V": -1.68, "Al": -2.23}, "in_equilibrium_with": ["the phases into which the crystal would decompose, in its place", "solid VN from the Materials Project", "solid AlN from the Materials Project"]}, "unpaired_electrons": {"+2": 0, "+1": 1, "0": 2, "-1": 3, "-2": 2}, "capture_of_a_carrier": {"charge_before": 0, "captures": "hole", "zero_phonon_line_eV": 2.59, "relaxation_energy_eV": 0.8, "mean_phonon_energy_meV": 84, "huang_rhys_factor": 9.5, "classical_barrier_to_nonradiative_capture_eV": 1.0, "emission_peak_if_radiative_eV": 1.79, "emission_width_at_300_K_eV": 0.64}}, "bader_charges": {"method": "Bader's partition of r²SCAN's density in our DFT code, on VASP's structures and spins, in units of e. They are usually much smaller than formal charges.", "by_the_cell's_charge": {"+2": {"guest": 2.01, "atom_that_it_replaces": 2.5, "nearest_neighbours": [{"element": "N", "count": 4, "mean_charge": -1.97, "in_the_perfect_crystal": -2.45}]}, "+1": {"guest": 1.87, "atom_that_it_replaces": 2.5, "nearest_neighbours": [{"element": "N", "count": 4, "mean_charge": -2.12, "in_the_perfect_crystal": -2.45}]}, "0": {"guest": 1.66, "atom_that_it_replaces": 2.5, "nearest_neighbours": [{"element": "N", "count": 4, "mean_charge": -2.25, "in_the_perfect_crystal": -2.45}]}, "−1": {"guest": 1.35, "atom_that_it_replaces": 2.5, "nearest_neighbours": [{"element": "N", "count": 4, "mean_charge": -2.35, "in_the_perfect_crystal": -2.45}]}, "−2": {"guest": 0.92, "atom_that_it_replaces": 2.5, "nearest_neighbours": [{"element": "N", "count": 4, "mean_charge": -2.38, "in_the_perfect_crystal": -2.45}]}}}, "second_code": {"method": "Our DFT code repeated the stable states in r²SCAN as single points on VASP's structures and spins, with its own PAW files and its own energies of the elements. It then searched each for a lower electronic state, with the spin free and the atoms held. The structures, the band edges, any change in a larger supercell and any hydrogen-like estimate are taken from the first calculation, so those aren't checked.", "levels_above_valence_band": {"(+2/+1)": {"VASP_eV": 2.28, "dft_eV": 2.33, "difference_as_percent_of_the_gap": 1.0}, "(+1/0)": {"VASP_eV": 2.59, "dft_eV": 2.62, "difference_as_percent_of_the_gap": 0.6}, "(0/−1)": {"VASP_eV": 4.21, "dft_eV": 4.23, "difference_as_percent_of_the_gap": 0.3}, "(−1/−2)": {"VASP_eV": 4.82, "dft_eV": 4.81, "difference_as_percent_of_the_gap": -0.2}}, "formation_energy_from_the_elements_in_mid_gap": {"VASP_eV": 1.96, "dft_eV": 1.81, "difference_as_percent": -7.7}, "search_by_charge": {"+2": "It found no state more than 0.05 eV lower.", "+1": "It found no state more than 0.05 eV lower.", "0": "It found no state more than 0.05 eV lower.", "−1": "It found no state more than 0.05 eV lower.", "−2": "It found no state more than 0.05 eV lower."}}, "g0w0": {"method": "Our DFT code ran G₀W₀ from r²SCAN, without spin–orbit coupling, on the host's own cell, with a k-mesh of 3×3×3, and on the defect's closed shells, with the supercell's 96 sites and one k-point. A closed shell's quasiparticle gives the level with the atoms held, and our own code corrects that for the cell's size, taking its charge as a point. VASP's energy of the relaxation that follows is added where an electron leaves, and subtracted where one arrives. A level that takes several electrons at once is the mean of its steps. These levels weren't converged in the cell's size or checked against measurements, and a d or f level can depend strongly on the functional from which G₀W₀ starts.", "host's_gap_eV": 5.84, "levels": {"(+2/+1)": {"r²SCAN's_level_as_percent_of_HSE06's_gap": 45, "G₀W₀'s_level_above_its_valence_band_eV": 2.45, "as_percent_of_its_gap": 42, "steps": [{"from_charge": 2, "to_charge": 1, "G₀W₀'s_level_with_the_atoms_held_eV": 3.34, "r²SCAN's_relaxation_energy_eV": 0.9, "change_in_a_larger_supercell_eV": 0.01}]}}}}, "HSE06": {"method": {"name": "HSE06 supercell at one k-point, with the atoms relaxed from where r²SCAN left them after a search in PBEsol, and corrected for its size, with r²SCAN's changes of energy in a larger supercell of 240 atoms", "program": "Our DFT code, after the semilocal runs in VASP 6.6.1, with our own scripts for the search, the relaxations and the size correction", "known_error": "As it's run here, against 45 measured levels of 3d metals on a site (19 in Si or Ge), this method was 0.18 eV off on average, or 16% of the gap (101% at worst), where guessing mid-gap is 24% off. Any that it didn't find in the gap (7) count as at its edge. That missed our pass mark, since it often mistook the change from one guest to another. As it's run here, 30 levels of 3d metals were 0.18 eV from measured ones on average, or 21% of their mean depth. Any that it didn't find in the gap (5) count as at its edge. The tests of the method as it's run here weren't blind: the calculation, and our rules for which values count, were refined after results on those cases had been seen, though nothing was fitted to them."}, "values": {"host_band_gap_eV": 5.04, "stable_charges": [2, 1, 0, -1, -2], "transition_levels": [{"charges": "+2/+1", "above_valence_band_eV": 1.91, "below_conduction_band_eV": 3.14}, {"charges": "+1/0", "above_valence_band_eV": 2.26, "below_conduction_band_eV": 2.79}, {"charges": "0/-1", "above_valence_band_eV": 4.13, "below_conduction_band_eV": 0.92}, {"charges": "-1/-2", "above_valence_band_eV": 4.74, "below_conduction_band_eV": 0.3}], "capture_of_a_carrier": {"charge_before": 1, "captures": "electron", "zero_phonon_line_eV": 2.79, "relaxation_energy_eV": 0.86, "mean_phonon_energy_meV": 94, "huang_rhys_factor": 9.2, "classical_barrier_to_nonradiative_capture_eV": 1.08, "emission_peak_if_radiative_eV": 1.93, "emission_width_at_300_K_eV": 0.69}}}, "DD-RSH-CAM": {"method": {"name": "DD-RSH-CAM supercell at one k-point, with the atoms relaxed from where r²SCAN left them after a search in PBEsol, and corrected for its size, with r²SCAN's changes of energy in a larger supercell of 240 atoms", "program": "Our DFT code, after the semilocal runs in VASP 6.6.1, with our own scripts for the search, the relaxations and the size correction", "known_error": "As it's run here, against 42 measured levels of 3d metals on a site (19 in Si or Ge), this method was 0.23 eV off on average, or 19% of the gap (89% at worst), where guessing mid-gap is 24% off. Any that it didn't find in the gap (7) count as at its edge. That missed our pass mark, since it often mistook the change from one guest to another. It gave no value for 3 more. As it's run here, 27 levels of 3d metals were 0.44 eV from measured ones on average, or 51% of their mean depth. We count that as a miss. Any that it didn't find in the gap (7) count as at its edge. It gave no value for 3 more, which may be the harder ones. The tests of the method as it's run here weren't blind: the calculation, and our rules for which values count, were refined after results on those cases had been seen, though nothing was fitted to them."}, "values": {"host_band_gap_eV": 5.89, "stable_charges": [2, 1, 0, -1, -2, -3, -4], "transition_levels": [{"charges": "+2/+1", "above_valence_band_eV": 2.18, "below_conduction_band_eV": 3.72}, {"charges": "+1/0", "above_valence_band_eV": 2.33, "below_conduction_band_eV": 3.57}, {"charges": "0/-1", "above_valence_band_eV": 4.74, "below_conduction_band_eV": 1.15}, {"charges": "-1/-2", "above_valence_band_eV": 5.44, "below_conduction_band_eV": 0.46}, {"charges": "-2/-3", "above_valence_band_eV": 5.73, "below_conduction_band_eV": 0.17}, {"charges": "-3/-4", "above_valence_band_eV": 5.85, "below_conduction_band_eV": 0.04}], "capture_of_a_carrier": {"charge_before": 1, "captures": "electron", "zero_phonon_line_eV": 3.57, "relaxation_energy_eV": 0.96, "mean_phonon_energy_meV": 95, "huang_rhys_factor": 10.0, "classical_barrier_to_nonradiative_capture_eV": 1.78, "emission_peak_if_radiative_eV": 2.61, "emission_width_at_300_K_eV": 0.73}}}}, "agreement": "The functionals r²SCAN, HSE06 and DD-RSH-CAM agree that this defect can turn positive (a donor level) or negative (an acceptor level), but not on its charges: in r²SCAN and HSE06 it is stable at a charge of +2, +1, 0, −1 and −2; in DD-RSH-CAM at +2, +1, 0, −1, −2, −3 and −4. A level counts here however deep it is, and needn't dope the crystal. Of the levels that can be compared, (+1/0) differs most: r²SCAN, HSE06 and DD-RSH-CAM put it 51%, 45% and 40% of the way up their gaps, and differ by 11% of the gap. These results aren't independent: the hybrids start from r²SCAN's structures and spins, or from each other's, and try no other charge, and r²SCAN takes HSE06's band edges.", "formation_energy_from_the_elements_in_mid_gap": {"about": "The guest comes from its element at 0 K, and any atom that it replaces returns to its own, so no compound limits their chemical potentials. The Fermi level is in the middle of HSE06's gap, and each method has its own lowest charge there. The elements have r²SCAN's structures and magnetic orders in each method, but for weak moments and moves worth under 0.05 eV, and any change that r²SCAN found in a larger supercell is added in each. Unless it's noted otherwise, the r²SCAN and rev-vdW-DF2 values are VASP's, shifted by our DFT code's difference from it on single points in r²SCAN. The HSE06 value comes from the same code and supercells as its levels, with no dispersion forces. The rev-vdW-DF2 value comes from single points in VASP on r²SCAN's structures and spins, at each charge within 0.5 eV of the lowest in r²SCAN. HSE06's and rev-vdW-DF2's formation energies haven't been checked against measurements. The charge in mid-gap is +1 in r²SCAN, 0 in HSE06, +1 in rev-vdW-DF2. HSE06's value rests on elemental V, and a hybrid is poorly suited to a metal with partly filled d bands.", "r²SCAN": {"program": "VASP, shifted towards our DFT code", "charge": 1, "energy_eV": 1.81}, "HSE06": {"program": "our DFT code", "charge": 0, "energy_eV": 1.16, "by_charge_with_fermi_level_at_valence_band_top_eV": {"+2": -3.01, "+1": -1.1, "0": 1.16, "−1": 5.28, "−2": 10.02}}, "rev-vdW-DF2": {"program": "VASP, shifted towards our DFT code", "charge": 1, "energy_eV": 2.07}, "agreement": {"on_the_sign": "they agree", "spread_eV": 0.91, "spread_as_percent_of_the_mean_size": 54}}, "explaining_quantities": {"about": "These are for the first supercell, and the charges that came out stable, except those whose energy is only an estimate. Each functional relaxes from the last one's structure, and stops once it's predicted to gain under 8 meV more (16 in r²SCAN, after its first step), so distances may be a few hundredths of an Å off its own minimum, or still the last one's. One k-point can split bonds that should be equal, by as much as 6% for a soft centre in a narrow gap, and so a splitting of that size doesn't show a real distortion. A guest's move off its site may be false too. Orbitals are Kohn–Sham ones at the supercell's one k-point, which misses the band edges, and count from that functional's own valence-band top with no correction for the cell's charge, so they aren't transition levels. The nearest atoms needn't all be bonded.", "host_band_edges_on_r²SCAN's_structure_with_the_mean_potentials_aligned": {"r²SCAN": {"valence_band_top_eV": 0.0, "conduction_band_bottom_eV": 4.35}, "HSE06": {"valence_band_top_eV": -0.65, "conduction_band_bottom_eV": 4.43}}, "host_static_permittivity_in_r²SCAN_principal_values": [8.9, 9.5, 9.6], "r²SCAN": {"moments_and_shares": "within VASP's atomic spheres", "nearest_atoms_of_the_replaced_atom_Å": {"N": [1.85, 1.88, 1.93, 1.93]}, "by_charge": {"+2": {"nearest_atoms_Å": {"N": [1.76, 1.77, 1.86, 1.87]}, "guest_off_its_site_Å": 0.12, "largest_move_of_a_host_atom_Å": 0.44, "the_cell's_moment_μB": 0, "highest_filled_orbital": {"eV": -0.27, "percent_on_the_guest": 0}, "lowest_empty_orbital": {"eV": 2.52, "percent_on_the_guest": 82}}, "+1": {"nearest_atoms_Å": {"N": [1.88, 1.91, 1.92, 1.93]}, "guest_off_its_site_Å": 0.07, "largest_move_of_a_host_atom_Å": 0.06, "the_cell's_moment_μB": 1, "moment_on_the_guest_μB": 0.95, "highest_filled_orbital": {"eV": 1.28, "percent_on_the_guest": 80}, "lowest_empty_orbital": {"eV": 2.16, "percent_on_the_guest": 83}}, "0": {"nearest_atoms_Å": {"N": [1.93, 2.0, 2.02, 2.03]}, "guest_off_its_site_Å": 0.08, "largest_move_of_a_host_atom_Å": 0.13, "the_cell's_moment_μB": 2, "moment_on_the_guest_μB": 1.78, "highest_filled_orbital": {"eV": 2.08, "percent_on_the_guest": 84}, "lowest_empty_orbital": {"eV": 3.79, "percent_on_the_guest": 78}}, "-1": {"nearest_atoms_Å": {"N": [2.04, 2.04, 2.07, 2.11]}, "guest_off_its_site_Å": 0.24, "largest_move_of_a_host_atom_Å": 0.24, "the_cell's_moment_μB": 3, "moment_on_the_guest_μB": 2.14, "highest_filled_orbital": {"eV": 2.85, "percent_on_the_guest": 67}, "lowest_empty_orbital": {"eV": 4.05, "percent_on_the_guest": 86}}, "-2": {"nearest_atoms_Å": {"N": [2.04, 2.06, 2.08, 2.13]}, "guest_off_its_site_Å": 0.3, "largest_move_of_a_host_atom_Å": 0.29, "the_cell's_moment_μB": 2, "moment_on_the_guest_μB": 1.86, "highest_filled_orbital": {"eV": 2.95, "percent_on_the_guest": 31}, "lowest_empty_orbital": {"eV": 4.07, "percent_on_the_guest": 86}}}}, "HSE06": {"moments_and_shares": "Hirshfeld's and Voronoi's, in our DFT code", "nearest_atoms_of_the_replaced_atom_Å": {"N": [1.85, 1.88, 1.93, 1.93]}, "by_charge": {"+2": {"nearest_atoms_Å": {"N": [1.73, 1.74, 1.85, 1.85]}, "guest_off_its_site_Å": 0.12, "largest_move_of_a_host_atom_Å": 0.46, "the_cell's_moment_μB": 0, "highest_filled_orbital": {"eV": -0.28, "percent_on_the_guest": 0}, "lowest_empty_orbital": {"eV": 3.78, "percent_on_the_guest": 65}}, "+1": {"nearest_atoms_Å": {"N": [1.86, 1.89, 1.9, 1.9]}, "guest_off_its_site_Å": 0.07, "largest_move_of_a_host_atom_Å": 0.06, "the_cell's_moment_μB": 1, "moment_on_the_guest_μB": 0.91, "highest_filled_orbital": {"eV": 0.61, "percent_on_the_guest": 57}, "lowest_empty_orbital": {"eV": 3.56, "percent_on_the_guest": 70}}, "0": {"nearest_atoms_Å": {"N": [1.91, 1.98, 2.0, 2.01]}, "guest_off_its_site_Å": 0.08, "largest_move_of_a_host_atom_Å": 0.11, "the_cell's_moment_μB": 2, "moment_on_the_guest_μB": 1.74, "highest_filled_orbital": {"eV": 1.46, "percent_on_the_guest": 66}, "lowest_empty_orbital": {"eV": 4.88, "percent_on_the_guest": 46}}, "-1": {"nearest_atoms_Å": {"N": [2.02, 2.04, 2.06, 2.1]}, "guest_off_its_site_Å": 0.21, "largest_move_of_a_host_atom_Å": 0.23, "the_cell's_moment_μB": 3, "moment_on_the_guest_μB": 2.25, "highest_filled_orbital": {"eV": 3.07, "percent_on_the_guest": 47}, "lowest_empty_orbital": {"eV": 5.34, "percent_on_the_guest": 20}}, "-2": {"nearest_atoms_Å": {"N": [2.02, 2.05, 2.07, 2.12]}, "guest_off_its_site_Å": 0.3, "largest_move_of_a_host_atom_Å": 0.27, "the_cell's_moment_μB": 2, "moment_on_the_guest_μB": 1.85, "highest_filled_orbital": {"eV": 3.23, "percent_on_the_guest": 20}, "lowest_empty_orbital": {"eV": 5.4, "percent_on_the_guest": 62}}}}, "DD-RSH-CAM": {"moments_and_shares": "Hirshfeld's and Voronoi's, in our DFT code", "nearest_atoms_of_the_replaced_atom_Å": {"N": [1.85, 1.88, 1.93, 1.93]}, "by_charge": {"+2": {"nearest_atoms_Å": {"N": [1.72, 1.73, 1.84, 1.85]}, "guest_off_its_site_Å": 0.12, "largest_move_of_a_host_atom_Å": 0.47, "the_cell's_moment_μB": 0, "highest_filled_orbital": {"eV": -0.28, "percent_on_the_guest": 2}, "lowest_empty_orbital": {"eV": 5.05, "percent_on_the_guest": 60}}, "+1": {"nearest_atoms_Å": {"N": [1.85, 1.89, 1.89, 1.9]}, "guest_off_its_site_Å": 0.07, "largest_move_of_a_host_atom_Å": 0.06, "the_cell's_moment_μB": 1, "moment_on_the_guest_μB": 0.95, "highest_filled_orbital": {"eV": -0.17, "percent_on_the_guest": 29}, "lowest_empty_orbital": {"eV": 4.84, "percent_on_the_guest": 69}}, "0": {"nearest_atoms_Å": {"N": [1.92, 1.98, 2.0, 2.01]}, "guest_off_its_site_Å": 0.07, "largest_move_of_a_host_atom_Å": 0.11, "the_cell's_moment_μB": 2, "moment_on_the_guest_μB": 1.79, "highest_filled_orbital": {"eV": 0.49, "percent_on_the_guest": 48}, "lowest_empty_orbital": {"eV": 6.03, "percent_on_the_guest": 38}}, "-1": {"nearest_atoms_Å": {"N": [2.04, 2.06, 2.08, 2.11]}, "guest_off_its_site_Å": 0.18, "largest_move_of_a_host_atom_Å": 0.23, "the_cell's_moment_μB": 3, "moment_on_the_guest_μB": 2.39, "highest_filled_orbital": {"eV": 3.05, "percent_on_the_guest": 50}, "lowest_empty_orbital": {"eV": 6.42, "percent_on_the_guest": 11}}, "-2": {"nearest_atoms_Å": {"N": [2.03, 2.06, 2.07, 2.12]}, "guest_off_its_site_Å": 0.28, "largest_move_of_a_host_atom_Å": 0.27, "the_cell's_moment_μB": 2, "moment_on_the_guest_μB": 2.0, "highest_filled_orbital": {"eV": 3.51, "percent_on_the_guest": 17}, "lowest_empty_orbital": {"eV": 6.66, "percent_on_the_guest": 15}}, "-3": {"nearest_atoms_Å": {"N": [2.1, 2.11, 2.14, 2.2]}, "guest_off_its_site_Å": 0.33, "largest_move_of_a_host_atom_Å": 0.35, "the_cell's_moment_μB": 3, "moment_on_the_guest_μB": 2.56, "highest_filled_orbital": {"eV": 3.53, "percent_on_the_guest": 13}, "lowest_empty_orbital": {"eV": 6.77, "percent_on_the_guest": 1}}, "-4": {"nearest_atoms_Å": {"N": [2.04, 2.05, 2.05, 2.11]}, "guest_off_its_site_Å": 0.28, "largest_move_of_a_host_atom_Å": 0.28, "the_cell's_moment_μB": 2, "moment_on_the_guest_μB": 1.96, "highest_filled_orbital": {"eV": 3.31, "percent_on_the_guest": 16}, "lowest_empty_orbital": {"eV": 6.59, "percent_on_the_guest": 13}}}}}, "structure": {"host": {"relaxed_in": "r²SCAN", "relaxed_by": "our DFT code", "cell": {"a": 9.766, "b": 6.092, "c": 7.183, "beta": 132.7}, "sites": [["Al", "2a", 0, 0, 0], ["Al", "2a", 0.0951, 0, 0.6771], ["Al", "2a", 0.5158, 0, 0.004], ["Al", "4b", 0.2637, 0.2519, 0.5113], ["Al", "4b", 0.3422, 0.2447, 0.1726], ["B", "2a", 0.5887, 0, 0.6741], ["N", "2a", 0.3234, 0, 0.0039], ["N", "2a", 0.4203, 0, 0.671], ["N", "2a", 0.7938, 0, 0.9766], ["N", "2a", 0.9055, 0, 0.6749], ["N", "4b", 0.0727, 0.2707, 0.5221], ["N", "4b", 0.1504, 0.2458, 0.1743]], "starting_structure": "an ordered model of a disordered alloy, made by putting other elements into a structure from the Materials Project or the Crystallography Open Database and relaxing it with the learned potential PET-OMat"}, "defect_in_r²SCAN": {"supercell_vectors_Å": [[9.766, 0.0, 0.005], [4.883, -9.137, 0.003], [-0.018, 0.0, -10.558]], "the_16_nearest_atoms_from_the_guest_by_charge_Å": {"+2": [["N", 0.58, 0.1, 1.66], ["N", 0.47, 1.49, -0.84], ["N", 0.58, -1.53, -0.9], ["N", -1.87, -0.06, -0.02], ["Al", 2.37, 1.49, -0.9], ["Al", -2.39, 1.51, -0.97], ["N", 3.0, -0.02, -0.03], ["Al", 2.48, -0.01, 1.74], ["Al", -2.45, -0.06, 1.8], ["Al", -0.06, 1.58, 2.62], ["Al", -0.08, -3.07, 0.0], ["Al", -0.09, -1.55, -2.67], ["Al", -0.07, 3.09, 0.04], ["Al", 2.51, -1.56, -0.92], ["Al", -2.57, -1.59, -0.96], ["B", -0.22, 1.47, -3.06]], "+1": [["N", 0.6, -1.53, -0.91], ["N", -1.91, -0.01, 0.0], ["N", 0.49, -0.15, 1.85], ["N", 0.42, 1.54, -1.08], ["N", 2.92, 0.03, 0.0], ["Al", 2.35, 1.54, -0.94], ["Al", 2.44, -0.01, 1.79], ["Al", -2.42, 1.55, -0.93], ["Al", -0.07, -3.03, 0.0], ["Al", -0.07, -1.52, -2.66], ["Al", -2.48, 0.01, 1.8], ["Al", 2.51, -1.53, -0.92], ["Al", -0.06, 1.55, 2.66], ["B", -0.11, -1.57, 2.66], ["B", -0.12, 1.53, -2.71], ["Al", -0.07, 3.11, 0.0]], "0": [["N", 0.6, -1.57, -0.95], ["N", -2.0, 0.0, -0.01], ["N", 0.49, -0.13, 1.95], ["N", 0.42, 1.64, -1.13], ["N", 2.87, 0.05, 0.0], ["Al", 2.31, 1.57, -0.95], ["Al", 2.39, 0.0, 1.8], ["Al", -0.08, -3.01, -0.01], ["Al", 2.47, -1.52, -0.92], ["Al", -2.44, 1.55, -0.92], ["Al", -0.08, -1.51, -2.66], ["B", -0.11, -1.5, 2.67], ["Al", -2.5, 0.03, 1.78], ["Al", -0.07, 1.55, 2.67], ["B", -0.12, 1.58, -2.66], ["Al", -0.08, 3.13, -0.03]], "-1": [["N", 0.49, -1.69, -1.03], ["N", 0.42, -0.31, 1.98], ["N", 0.35, 1.57, -1.3], ["N", -2.11, -0.12, -0.08], ["N", 2.76, -0.07, -0.07], ["Al", 2.2, 1.46, -1.03], ["Al", 2.29, -0.12, 1.75], ["Al", -0.17, 1.42, 2.52], ["Al", -0.18, 2.93, -0.08], ["Al", 2.34, -1.64, -0.99], ["Al", -2.53, 1.41, -0.98], ["Al", -2.58, -0.09, 1.69], ["B", -0.2, -1.63, 2.61], ["Al", -0.18, -3.11, -0.09], ["B", -0.21, 1.47, -2.77], ["Al", -0.18, -1.62, -2.71]], "-2": [["N", 0.34, -0.44, 1.96], ["N", 0.46, -1.72, -1.05], ["N", 0.29, 1.51, -1.41], ["N", -2.12, -0.17, -0.12], ["Al", 2.13, 1.41, -1.01], ["Al", -0.15, 1.38, 2.38], ["N", 2.76, -0.14, -0.12], ["Al", 2.2, -0.12, 1.69], ["Al", -0.17, 2.81, -0.07], ["Al", 2.31, -1.68, -1.02], ["Al", -2.54, 1.37, -1.02], ["Al", -2.59, -0.14, 1.66], ["B", -0.25, -1.72, 2.58], ["Al", -0.21, -3.15, -0.12], ["B", -0.25, 1.42, -2.83], ["Al", -0.21, -1.65, -2.74]]}}}, "notes": {"on all the methods": ["Charges from +2 to −4 were calculated, in a supercell of 96 atoms whose images lie 9.8 Å apart. There, at one mean-value k-point, away from Γ, VASP relaxed 197 defect structures with PBEsol, and then, with r²SCAN, the best at each charge that the defect held. A relaxation stops, often at its first step in the second functional, once it is predicted to gain under 4 meV more in the first or 8 meV in the second (16 after its first step), and that gain is counted. One that runs out of steps may have up to 50 meV left. The size correction (after Kumagai and Oba) uses a static permittivity of 8.9 to 9.6 by axis. Of the structures in PBEsol, 40 began from random distortions on the reported site, at charges of +2, +1, 0, −1, −2 and −3. Where PBEsol left other forms near the best there, the lowest few were relaxed in r²SCAN too. Last, four in PBEsol began from the best structure of a nearby charge. That stage found no clearly lower state that is counted. Since the first supercell's size can decide between close structures, one more of them, at a charge of +2, was relaxed in r²SCAN in a larger one too. No clearly lower state came of that. Each of three sites of Al had its own search through the charges. The numbers here are for the site Al5, on which the defect costs least in r²SCAN, to within 0.05 eV, at a charge of 0. Of the five sites that Al has, only three were calculated.", "The levels on the other sites are only for information, and are from r²SCAN's energies in the first supercell, counted from HSE06's valence-band top. On Al4 it costs 0.12 eV less in mid-gap, and has (+2/+1) at 2.17 eV; (+1/0) at 2.91 eV; (0/−1) at 4.32 eV; (−1/−2) at 4.85 eV. On Al3 it costs 0.16 eV more in mid-gap, and has (+2/+1) at 1.63 eV; (+1/0) at 2.65 eV; (0/−2) at 4.91 eV.", "Only the nearest neighbours are listed, so longer bonds may be left out.", "An element's sites are numbered in the order in which the structure lists them.", "Every value leaves out spin–orbit coupling, which in r²SCAN hardly changes the host's gap.", "The host was relaxed with its symmetry kept. On a coarser k-mesh that both codes took, VASP's gap with the supercell's PAW files differs from our DFT code's in HSE06 by −0.005 eV (−0.1%), and in DD-RSH-CAM by −0.019 eV (−0.3%).", "DD-RSH-CAM's share of exact exchange comes from the electronic permittivity in r²SCAN, and wasn't made self-consistent. Fitted to the screening in the random-phase approximation on r²SCAN's bands, its inverse range is 1.45 Å⁻¹.", "The search can still miss a lower structure. In 91 settled defects of a random sample, twelve further random starting structures at each charge that they held lowered the least energy at some Fermi level by over 0.1 eV in 11, in r²SCAN's first supercell. The median of those falls was 0.4 eV (17% of the gap), and the largest 1.9 eV. Counting unstable charges too, 27 of 424 states fell by over 0.1 eV. This record's values include no such further random structures.", "To scale any error here, 0.1 eV is 2% of this crystal's gap in HSE06. The tests and other runs of ours that the methods' notes cite mostly used earlier builds of the programs."], "on r²SCAN": ["Aligned by the mean electrostatic potential, HSE06's valence-band top lies 0.65 eV below r²SCAN's, and its conduction-band bottom 0.08 eV above r²SCAN's, whose gap is 4.35 eV with the supercell's settings. Unless it is said below, a deep level stays put while those edges move, so its depth changes by that edge's shift.", "With r²SCAN, VASP also relaxed the states that are stable or nearly so in a larger supercell, of 240 atoms whose images lie 14.4 Å apart, and corrected them likewise. That changed their energies by −0.02 eV at +2, −0.01 eV at +1, −0.01 eV at 0, −0.02 eV at −1, 0.00 eV at −2 and +0.01 eV at −3. The results include those changes, while the structures and the relaxation that follows a capture are the first cell's. Any other charge takes the change of the nearest one that was repeated. Counting from the valence-band top, the first cell alone gave (+2/+1) at 2.27 eV; (+1/0) at 2.59 eV; (0/−1) at 4.22 eV; (−1/−2) at 4.80 eV.", "At a charge of +2, it has 4 N at 1.76 to 1.87 Å, where Al had 4 N at 1.85 to 1.93 Å. At a charge of +1, with one unpaired electron and 90% of the atoms' spin on one V, it has 4 N at 1.88 to 1.93 Å, where Al had 4 N at 1.85 to 1.93 Å. At a charge of 0, with two unpaired electrons and 96% of the atoms' spin on one V, it has 4 N at 1.93 to 2.03 Å, where Al had 4 N at 1.85 to 1.93 Å. At a charge of −1, with three unpaired electrons and 91% of the atoms' spin on one V, it has 4 N at 2.04 to 2.11 Å, where Al had 4 N at 1.85 to 1.93 Å. At a charge of −2, with two unpaired electrons and 92% of the atoms' spin on one V, it has 4 N at 2.04 to 2.13 Å, where Al had 4 N at 1.85 to 1.93 Å, and lies 0.3 Å off the site.", "These energies put the crystal 135 meV per atom above its competing phases of other formulas, so it is taken as level with them, which narrows the chemical potentials' range or fixes them.", "At a charge of 0 the defect can capture a hole from the valence-band top, which frees 2.59 eV. The atoms then move, by 0.9 amu^½ Å in mass-weighted distance, and give 0.80 eV to phonons, so the emission peaks at 1.79 eV. Of that relaxation, 0.24 eV is the correction for the cell's size, mostly for the ions' polarisation beyond it. The motion and its forces are only those within the cell. By the forces that set off that motion, the phonons' mean energy is 84 meV, and so the Huang–Rhys factor is 9.5. That makes the band 0.61 eV wide at half its height in the cold, and 0.64 eV at 300 K. The two states' parabolas cross 1.00 eV up, which is the classical barrier to capture without light. Any error in HSE06's gap passes into these energies. Stiff modes rule the phonons' mean energy, so the Huang–Rhys factor is a lower bound. This isn't the light of a transition within V's own d or f shells, which wasn't calculated. In our tests of an earlier version of this method in GaN, emission peaks were 0.15 to 0.9 eV too low, or 4 to 26% of its gap.", "Where V has a partly filled d or f shell, its levels are less sure, since r²SCAN misplaces such a shell. That near the conduction-band bottom, and at so high a charge, (−1/−2) may not lie in the gap at all, given the error of the correction for the cell's size.", "N₂ is taken as no richer than at 1000 K and 1 bar, and all else is at 0 K. With the Fermi level less than 1.78 eV above the valence-band top its energy is below zero, so it would form until it had pushed the Fermi level back. No growth is in equilibrium with so unstable a crystal. ", "The size correction reaches 2.5 eV in the first supercell, so the energy at a charge of −3 and −4 is less sure. By this method, the last electron at a charge of −2 is bound hardly more deeply, if at all, than one that traps itself in the perfect crystal, which gains perhaps 0.32 eV with its self-interaction avoided. So it may belong or pass to the host, and that charge may not be stable. HSE06 often makes so wide a gap too narrow, by a few tenths of an eV or, in the widest, by over 2 eV, so levels may lie further from one edge or both than is given, and one just inside the true gap may be missed. The edges' error also passes into the formation energies of charged states, and of those with a shallow or localised carrier.", "The chemical potentials rest on energies at 0 K in r²SCAN, by our DFT code, of the elements, the host and any competing phases, each relaxed within its symmetry and searched for lower magnetic states in small cells. Those phases were picked from lists of known and predicted crystals by earlier calculations and learned potentials' estimates, so one may have been missed. Unmeasured cells that seem to be only the host with a little of the guest weren't counted.", "The formation energy depends only on the difference between the two chemical potentials, and other pairs may give the same."], "on HSE06": ["Our DFT code then relaxed the perfect cell and eight of the defect's structures in HSE06, on the same lattice. The perfect cell's atoms moved by up to 0.01 Å, which gained 0.01 eV, and the defect's structures were given the same moves beforehand. The valence-band top and the gap of 5.04 eV are HSE06's by our DFT code for the crystal's own cell, whose atoms were relaxed likewise, but on a k-mesh and with its symmetry kept. That narrowed the gap by 0.04 eV.", "At each structure's end our DFT code searched for a lower electronic state, with the net spin free. The atoms were held in that search, so it can miss a state that is lower only once they have moved. For the states that count it found none more than 0.03 eV lower.", "With r²SCAN, VASP also relaxed the states that are stable or nearly so in a larger supercell, of 240 atoms whose images lie 14.4 Å apart, and corrected them likewise. That changed their energies by −0.02 eV at +2, −0.01 eV at +1, −0.01 eV at 0, −0.02 eV at −1, 0.00 eV at −2 and +0.01 eV at −3. HSE06 wasn't run in that cell, and its energies at those charges are given the same changes. Any other charge takes the change of the nearest one that was repeated.", "As the Fermi level rises through the gap, the defect's charge goes from +2 to +1, then 0, then −1, then −2. (+2/+1) lies 1.91 eV above the valence-band top and 3.14 eV below the conduction-band bottom. (+1/0) lies 2.26 eV above the valence-band top and 2.79 eV below the conduction-band bottom. (0/−1) lies 4.13 eV above the valence-band top and 0.92 eV below the conduction-band bottom. (−1/−2) lies 4.74 eV above the valence-band top and 0.30 eV below the conduction-band bottom.", "Counting from the valence-band top, the study from r²SCAN's energies, in HSE06's gap of 5.08 eV on r²SCAN's structure, has (+2/+1) at 2.28 eV; (+1/0) at 2.59 eV; (0/−1) at 4.21 eV; (−1/−2) at 4.82 eV.", "At a charge of +2, it has 4 N at 1.73 to 1.85 Å, where Al had 4 N at 1.85 to 1.93 Å. At a charge of +1, with one unpaired electron and 89% of the atoms' spin on one V, it has 4 N at 1.86 to 1.90 Å, where Al had 4 N at 1.85 to 1.93 Å. At a charge of 0, with two unpaired electrons and 87% of the atoms' spin on one V, it has 4 N at 1.91 to 2.01 Å, where Al had 4 N at 1.85 to 1.93 Å. At a charge of −1, with three unpaired electrons and 75% of the atoms' spin on one V, it has 4 N at 2.02 to 2.10 Å, where Al had 4 N at 1.85 to 1.93 Å. At a charge of −2, with two unpaired electrons and 81% of the atoms' spin on one V, it has 4 N at 2.02 to 2.12 Å, where Al had 4 N at 1.85 to 1.93 Å, and lies 0.3 Å off the site.", "The defect's own relaxation in HSE06 gained 0.05 eV at +2, 0.03 eV at +1, 0.02 eV at 0, 0.03 eV at −1, 0.02 eV at −2, 0.01 eV at −3 and 0.03 eV at −4.", "At a charge of +1 the defect can capture an electron from the conduction-band bottom, which frees 2.79 eV. The atoms then move, by 0.9 amu^½ Å in mass-weighted distance, and give 0.86 eV to phonons, so the emission peaks at 1.93 eV. Of that relaxation, 0.24 eV is the correction for the cell's size, mostly for the ions' polarisation beyond it. The motion and its forces are only those within the cell. By the forces that set off that motion, the phonons' mean energy is 94 meV, and so the Huang–Rhys factor is 9.2. That makes the band 0.67 eV wide at half its height in the cold, and 0.69 eV at 300 K. The two states' parabolas cross 1.1 eV up, which is the classical barrier to capture without light. Any error in HSE06's gap passes into these energies. Stiff modes rule the phonons' mean energy, so the Huang–Rhys factor is a lower bound. This isn't the light of a transition within V's own d or f shells, which wasn't calculated. This hybrid's light, as it's calculated here, wasn't checked against measurement.", "Where V has a partly filled d or f shell, its levels are less sure, since its starting structures and spins come from semilocal functionals, and a hybrid too can misplace such a shell.", "In the study in r²SCAN, the last electron at a charge of −2 is bound hardly more deeply, if at all, than one that traps itself in the perfect crystal, which gains perhaps 0.32 eV with its self-interaction avoided. So it may belong or pass to the host, and that charge may not be stable. HSE06 often makes so wide a gap too narrow, by a few tenths of an eV or, in the widest, by over 2 eV, so levels may lie further from one edge or both than is given, and one just inside the true gap may be missed."], "on DD-RSH-CAM": ["Our DFT code then relaxed the perfect cell and eight of the defect's structures in DD-RSH-CAM, on the same lattice. The perfect cell's atoms hardly moved. The valence-band top and the gap of 5.89 eV are DD-RSH-CAM's by our DFT code for the crystal's own cell, whose atoms were relaxed likewise, but on a k-mesh and with its symmetry kept. That hardly changed the gap. DD-RSH-CAM's share of exact exchange falls from 100% at short range to 23% at long range, which is the inverse of the crystal's electronic permittivity, and is half way between at 0.3 Å.", "At each structure's end our DFT code searched for a lower electronic state, with the net spin free. The atoms were held in that search, so it can miss a state that is lower only once they have moved. For the states that count it found none more than 0.03 eV lower.", "With r²SCAN, VASP also relaxed the states that are stable or nearly so in a larger supercell, of 240 atoms whose images lie 14.4 Å apart, and corrected them likewise. That changed their energies by −0.02 eV at +2, −0.01 eV at +1, −0.01 eV at 0, −0.02 eV at −1, 0.00 eV at −2 and +0.01 eV at −3. DD-RSH-CAM wasn't run in that cell, and its energies at those charges are given the same changes. Any other charge takes the change of the nearest one that was repeated.", "As the Fermi level rises through the gap, the defect's charge goes from +2 to +1, then 0, then −1, then −2, then −3, then −4. (+2/+1) lies 2.18 eV above the valence-band top and 3.72 eV below the conduction-band bottom. (+1/0) lies 2.33 eV above the valence-band top and 3.57 eV below the conduction-band bottom. (0/−1) lies 4.74 eV above the valence-band top and 1.15 eV below the conduction-band bottom. (−1/−2) lies 5.44 eV above the valence-band top and 0.46 eV below the conduction-band bottom. (−2/−3) lies 5.73 eV above the valence-band top and 0.17 eV below the conduction-band bottom. (−3/−4) lies 5.85 eV above the valence-band top and 0.04 eV below the conduction-band bottom.", "Counting from the valence-band top, the study from r²SCAN's energies, in HSE06's gap of 5.1 eV, has (+2/+1) at 2.28 eV; (+1/0) at 2.59 eV; (0/−1) at 4.21 eV; (−1/−2) at 4.82 eV. That puts (+2/+1) 2.80 eV, (+1/0) 2.49 eV, (0/−1) 0.87 eV and (−1/−2) 0.26 eV below HSE06's conduction-band bottom.", "At a charge of +2, it has 4 N at 1.72 to 1.85 Å, where Al had 4 N at 1.85 to 1.93 Å. At a charge of +1, with one unpaired electron and 90% of the atoms' spin on one V, it has 4 N at 1.85 to 1.90 Å, where Al had 4 N at 1.85 to 1.93 Å. At a charge of 0, with two unpaired electrons and 89% of the atoms' spin on one V, it has 4 N at 1.92 to 2.01 Å, where Al had 4 N at 1.85 to 1.93 Å. At a charge of −1, with three unpaired electrons and 80% of the atoms' spin on one V, it has 4 N at 2.04 to 2.11 Å, where Al had 4 N at 1.85 to 1.93 Å. At a charge of −2, with two unpaired electrons and 82% of the atoms' spin on one V, it has 4 N at 2.03 to 2.12 Å, where Al had 4 N at 1.85 to 1.93 Å, and lies 0.3 Å off the site.", "The defect's own relaxation in DD-RSH-CAM gained 0.10 eV at +2, 0.05 eV at +1, 0.02 eV at 0, 0.06 eV at −1, 0.03 eV at −2, 0.02 eV at −3 and 0.04 eV at −4.", "At a charge of +1 the defect can capture an electron from the conduction-band bottom, which frees 3.57 eV. The atoms then move, by 1.0 amu^½ Å in mass-weighted distance, and give 0.96 eV to phonons, so the emission peaks at 2.61 eV. Of that relaxation, 0.25 eV is the correction for the cell's size, mostly for the ions' polarisation beyond it. The motion and its forces are only those within the cell. By the forces that set off that motion, the phonons' mean energy is 95 meV, and so the Huang–Rhys factor is 10. That makes the band 0.71 eV wide at half its height in the cold, and 0.73 eV at 300 K. The two states' parabolas cross 1.8 eV up, which is the classical barrier to capture without light. Any error in DD-RSH-CAM's gap passes into these energies. Stiff modes rule the phonons' mean energy, so the Huang–Rhys factor is a lower bound. This isn't the light of a transition within V's own d or f shells, which wasn't calculated. This hybrid's light, as it's calculated here, wasn't checked against measurement.", "Where V has a partly filled d or f shell, its levels are less sure, since its starting structures and spins come from semilocal functionals, and a hybrid too can misplace such a shell. That near the conduction-band bottom, and at so high a charge, (−2/−3) and (−3/−4) may not lie in the gap at all, given the error of the correction for the cell's size.", "The charges +1 and −3 are stable by 0.07 eV at most, which is within this method's error, so they may not all be stable. In the study in r²SCAN, the last electron at a charge of −2, −3 and −4 is bound hardly more deeply, if at all, than one that traps itself in the perfect crystal, which gains perhaps 0.32 eV with its self-interaction avoided. So it may belong or pass to the host, and those charges may not be stable."]}, "run_times": ["HSE06 single point, with a search for lower states, in our DFT code, 2 runs (96 atoms): 156 to 384 s each on 8 vCPUs (AMD EPYC, Intel Xeon).", "HSE06 relaxation, with a search for lower states, in our DFT code, 9 runs (96 atoms): 151 to 2,016 s each on 8 vCPUs (AMD EPYC, Intel Xeon).", "HSE06 band edges of the host in our DFT code (16 atoms): 18 s on 16 vCPUs (AMD EPYC).", "HSE06 relaxation of the host's own cell in our DFT code (16 atoms): 50 s on 8 vCPUs (AMD EPYC).", "HSE06 band edges of the host in our DFT code (16 atoms): 128 s on 8 vCPUs (Intel Xeon).", "DD-RSH-CAM single point, with a search for lower states, in our DFT code, 2 runs (96 atoms): 243 to 570 s each on 8 vCPUs (AMD EPYC, Intel Xeon).", "DD-RSH-CAM relaxation, with a search for lower states, in our DFT code, 9 runs (96 atoms): 151 to 3,323 s each on 8 vCPUs (AMD EPYC, Intel Xeon).", "DD-RSH-CAM band edges of the host in our DFT code (16 atoms): 27 s on 16 vCPUs (AMD EPYC).", "DD-RSH-CAM relaxation of the host's own cell in our DFT code (16 atoms): 93 s on 8 vCPUs (AMD EPYC).", "DD-RSH-CAM band edges of the host in our DFT code (16 atoms): 83 s on 8 vCPUs (AMD EPYC).", "HSE06 single point of a reference in our DFT code, 2 runs (1 atoms): 12 to 29 s each on 8 vCPUs (AMD EPYC).", "r²SCAN single point, with a search for lower states, in our DFT code, 6 runs (96 atoms): 30 to 402 s each on 8 vCPUs (AMD EPYC, Intel Xeon).", "r²SCAN single point of a reference in our DFT code, 2 runs (1 atoms): 3 to 5 s each on 8 vCPUs (AMD EPYC, Intel Xeon).", "G₀W₀ of the host in our DFT code (16 atoms): 20 s on 16 vCPUs (AMD EPYC).", "G₀W₀ of a doped supercell in our DFT code (96 atoms): 100 s on 16 vCPUs (AMD EPYC)."]}